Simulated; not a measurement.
{"formula": "Cr2FeNi", "space_group": "Pmmm", "property": "plasma frequency and Fermi velocity", "method": {"name": "r²SCAN", "program": "The DFT code and BoltzTraP2 26.3.1", "known_error": "In our tests on 28 metals, its plasma frequencies missed the measured ones by 13% in the median and were mostly too high, most of all in the magnets Fe and FeSn, at 1.7 and 2.6 times the measured."}, "notes": ["BoltzTraP2 interpolated the bands from 630 irreducible k-points. The sums over the Fermi surface are at 300 K, without spin–orbit coupling. The plasma frequency is Drude's, unscreened. All electrons are taken to have one mean free path λ, which isn't calculated. Correlations that make electrons heavier are left out.", "These are the figures of the magnetic order that is given, and can change much with that order.", "The remaining notes are on the crystal's structure and ground state.", "r²SCAN puts the magnetic metals Cr, Fe and Co too low in energy beside many of their compounds, so one that has been made can seem unstable, most of all where that element is among its competing phases.", "r²SCAN can give a metal moments that are too large, or that the real one lacks, and can choose the wrong order.", "r²SCAN's large moments on Cr made several metals' volumes over 5% too large in our tests."], "structure": {"cell": {"a": 3.367, "b": 3.738, "c": 3.943}, "sites": [["Cr", "1a", 0, 0, 0], ["Cr", "1f", 0.5, 0.5, 0], ["Fe", "1d", 0.5, 0, 0.5], ["Ni", "1g", 0, 0.5, 0.5]], "relaxed_in": "r²SCAN", "starting_structure": "a calculated one from the Alexandria database"}, "values": {"plasma_frequency_eV": 3.82, "rms_fermi_velocity_1e5_m_per_s": 3.42, "resistivity_times_mean_free_path_1e-16_ohm_m2": 12.8, "lowest_plasma_frequency_eV": 3.43, "highest_plasma_frequency_eV": 4.34, "resistivity_times_mean_free_path_along_best_axis_1e-16_ohm_m2": 9.43, "resistivity_times_mean_free_path_along_worst_axis_1e-16_ohm_m2": 16.0, "spin_polarisation_of_current_percent": -33}, "ground_state": {"method": "r²SCAN", "program": "dft", "energy_above_hull_meV_per_atom": 178, "magnetic_order": "ferrimagnetic"}, "notes_on_the_results": {"notes": ["The plasma frequency is 4.34 eV along a, 3.62 along c and 3.43 along b, with a root mean square of 3.82.", "The resistivity times λ is 9.43 × 10⁻¹⁶ Ω m² along a, 15.1 along c and 16.0 along b, with a harmonic mean of 12.8.", "The mean plasma frequency is 2.21 eV for the majority spin and 3.11 eV for the minority spin, which add in squares. In these sums the two spins have 0.12 and 0.47 states per eV and atom, with root-mean-square velocities of 4.33 and 3.13 × 10⁵ m/s. With one relaxation time, the current's spin polarisation is 33%, in favour of the minority spin.", "The remaining notes are on the crystal's structure and ground state.", "The crystal's relaxation began in space group P4/mmm with 4 atoms in the primitive cell, and didn't keep that symmetry."]}, "run_times": {"this_property": ["r²SCAN single point with band energies, 3 runs (4 atoms, 4,032 k-points, spin-polarised): from 8 s (bands at 250 k-points) to 10 s (bands at 630 k-points) on 16 vCPUs (AMD EPYC), summing to 27 s.", "BoltzTraP2, band interpolation and Boltzmann transport, 2 runs (4 atoms, 11 bands): 14 s (250 irreducible k-points) and 17 s (630 irreducible k-points) on 4 vCPUs (AMD EPYC).", "Together these used 9.3 vCPU-minutes."]}}